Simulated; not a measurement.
{"formula": "CrNb3(PO4)6", "space_group": "R3", "property": "effective masses", "method": {"name": "r²SCAN+U without spin–orbit coupling or phonons, as the bare bands' conductivity masses, averaged over each edge's carriers at 300 K", "program": "The DFT code and BoltzTraP2 26.3.1"}, "notes": ["A carrier's mass is the harmonic mean over directions.", "The distance to the next band is the least at one k-point, among the states within 0.1 eV of the edge.", "A density-of-states mass is that of one band with both spins which would hold as many carriers.", "The moments are held in their order, which a real crystal may have lost at 300 K. Another order, even of nearly the same energy, can halve or double a heavy mass.", "Values are capped at 50 mₑ. A heavier mass is only rough, and the interpolation's noise can make it far too light.", "These masses can depend strongly on the U, and with the same U two codes differed by a quarter in one of our tests. Real carriers in such a crystal may hop as small polarons, which are left out.", "Coordinates of k are in the reciprocal axes of the conventional cell.", "The remaining notes are on the crystal's structure and ground state.", "In our tests on oxides, the gap in r²SCAN with a U missed measured ones by 0.5 eV on average, and was about as often too wide as too narrow.", "r²SCAN+U can choose the wrong magnetic order, or give one to a crystal that really has none."], "caution": "Some of these results are doubtful; see the notes after them.", "structure": {"cell": {"a": 8.615, "c": 22.204}, "sites": [["Cr", "3a", 0, 0, 0.0013], ["Nb", "3a", 0, 0, 0.2176], ["Nb", "3a", 0, 0, 0.4991], ["Nb", "3a", 0, 0, 0.715], ["P", "9b", 0.0042, 0.2789, 0.1051], ["P", "9b", 0.0084, 0.7183, 0.6083], ["O", "9b", 0.0159, 0.824, 0.5513], ["O", "9b", 0.048, 0.2106, 0.7622], ["O", "9b", 0.013, 0.8199, 0.2661], ["O", "9b", 0.0558, 0.2088, 0.0518], ["O", "9b", 0.1535, 0.4739, 0.1165], ["O", "9b", 0.1609, 0.4731, 0.83], ["O", "9b", 0.1736, 0.709, 0.3286], ["O", "9b", 0.1812, 0.7209, 0.6161]], "relaxed_in": "r²SCAN+U (U = 1 eV on Cr)", "starting_structure": "a calculated one from the Materials Project"}, "values": {"electron_mass_mₑ": 7.2, "electron_masses_by_direction_mₑ": {"in the ab plane": 7.2, "along c": 7.2}, "electron_density_of_states_mass_mₑ": 8.1, "effective_density_of_conduction_states_at_300_K_per_cm3": 5.8e+20, "conduction_bottom_at": "zone-boundary point k = (0, 0, 1.5)", "distance_to_the_next_conduction_band_of_its_spin_eV": 0.0, "distance_to_the_conduction_bottom_of_the_other_spin_eV": 0.01, "hole_mass_mₑ": "over 50", "hole_masses_by_direction_mₑ": {"in the ab plane": "over 50", "along c": "over 50"}, "hole_density_of_states_mass_mₑ": 23, "effective_density_of_valence_states_at_300_K_per_cm3": 2.7e+21, "valence_top_at": "zone-boundary point k = (0, 0.5, 1)", "distance_to_the_next_valence_band_of_its_spin_eV": 0.0, "distance_to_the_valence_top_of_the_other_spin_eV": 0.8}, "ground_state": {"method": "r²SCAN+U", "program": "dft", "energy_above_hull_meV_per_atom": 0, "magnetic_order": "ferromagnetic", "kind_of_order_is_decided_in_this_method": false}, "notes_on_the_results": {"notes": ["The valence band comes within 0.02 eV of its top at the zone-boundary point k = (0, 0, 1.5) too.", "Holes, whose edge lies at the zone-boundary point k = (0, 0.5, 1): 160 mₑ in the ab plane and 52 along c, with a harmonic mean of 96. Their band comes within 0.02 eV of that edge at the zone-boundary point k = (0, 0, 1.5), where the gap counts as direct. Their density-of-states mass, that of one band with both spins which would hold as many carriers as all their valleys do, is 22.5 mₑ. At the edge's own wavevector, the next band of its spin lies 0.02 eV lower. Among the states within 0.1 eV of the edge, that vertical distance falls to zero. The other spin's edge lies about 0.80 eV lower.", "HSE06 puts a band edge in another valley, so the masses may differ from these.", "The remaining notes are on the crystal's structure and ground state.", "The magnetic order is undecided, since the lowest states are too close to rank with confidence. The spins lie 8.6 Å or more apart and hardly couple, so they would be paramagnetic at all but the lowest temperatures."], "on_the_method": {"known_error": "We have no test on magnets or on bands as narrow as its electrons' and holes', whose masses depend strongly on the functional and the U, and whose real carriers often hop as small polarons."}}, "run_times": {"this_property": ["r²SCAN+U single point with band energies, 5 runs (34 atoms, 98 k-points, spin-polarised): from 67 s (bands at 23 k-points) to 11 min (bands at 320 k-points) on 16 vCPUs, summing to 21 min.", "BoltzTraP2, band interpolation and Boltzmann transport (34 atoms, 15 bands, 254 irreducible k-points): 6 s on 4 vCPUs (AMD EPYC).", "Together these used 5.5 vCPU-hours."]}}